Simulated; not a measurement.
{"formula": "BiRuO4", "space_group": "P2_1/c", "property": "magnetic ground state among collinear orders", "method": {"name": "r²SCAN", "program": "dft", "known_error": "On insulators without a U in our tests, it told rightly whether a magnet has a net moment or is an antiferromagnet in 124 of 135, missed measured ordered moments by 0.4 μB on average, and gave an order to 9 of 22 that really have none. Its competing phases and elements may have used one too. Put on one zero, their energies agreed within 0.13 meV per atom in nine of ten, but about one magnetic run in fifty ended in another state."}, "notes": ["The moments are spins alone, and a site's is that within a sphere whose radius is about 0.4 of its atom's shortest bond. That holds only a third to three quarters of a 4d or 5d ion's spin.", "A label such as O2 counts that element's sites, in the structure's order.", "The values with spin–orbit coupling rest on a further run, with no atom moved and the spins started along c. All the others leave it out.", "The magnetic orders were compared without spin–orbit coupling, which is strong on Ru, and can change which is lowest."], "caution": "Some of these results are doubtful; see the notes after them.", "structure": {"cell": {"a": 7.479, "b": 5.468, "c": 7.553, "beta": 101.46}, "sites": [["Bi", "4e", 0.164, 0.218, 0.3905], ["Ru", "4e", 0.3352, 0.7345, 0.2031], ["O", "4e", 0.1096, 0.5298, 0.1791], ["O", "4e", 0.1789, 0.0026, 0.134], ["O", "4e", 0.3295, 0.6565, 0.9502], ["O", "4e", 0.4431, 0.0879, 0.7874]], "relaxed_in": "r²SCAN", "starting_structure": "a calculated one from the Alexandria database"}, "values": {"magnetic_order": "antiferromagnetic", "kind_of_order_is_decided_in_this_method": true, "net_moment_μB_per_formula_unit": 0.0, "site_moments_μB": {"Ru": [1.26, -1.26], "O2": [0.13, -0.13], "O4": [0.04, -0.04]}, "with_spin_orbit": {"sizes_of_spin_moments_μB": {"Ru": 1.24}}, "without_it_on_the_same_k_points": {"sizes_of_spin_moments_μB": {"Ru": 1.26}}, "list_of_orders": [{"order": "the ground state's order (spins opposed in all of the Ru–Ru pairs at 3.66 Å, all at 3.79 Å, none at 5.87 Å and all at 5.92 Å)", "energy_meV_per_magnetic_atom": -155}, {"order": "spins opposed in all of the Ru–Ru pairs at 3.66 Å, all at 3.79 Å, all at 5.87 Å and none at 5.92 Å", "energy_meV_per_magnetic_atom": -146}, {"order": "spins opposed in half of the Ru–Ru pairs at 3.66 Å, all at 3.79 Å, half at 5.87 Å and half at 5.92 Å", "energy_meV_per_magnetic_atom": -128}, {"order": "spins opposed in none of the Ru–Ru pairs at 3.66 Å, all at 3.79 Å, none at 5.87 Å and all at 5.92 Å", "energy_meV_per_magnetic_atom": -112}, {"order": "parallel spins", "energy_meV_per_magnetic_atom": 0}]}, "ground_state": {"method": "r²SCAN", "program": "dft", "energy_above_hull_meV_per_atom": 0}, "notes_on_the_results": {"notes": ["By their coarse meshes of k-points, the list's energies can be several meV off.", "In a separate calculation of its elastic constants at 0 K, a strain lowered the structure's energy, so it came out mechanically unstable. These values are for it undistorted.", "Spins are opposed in all of the Ru–Ru pairs at 3.65 Å and in all at 3.78 Å. The spins form (102) layers 1.6 Å apart, two up and two down. The pairs that O bridges at over 140° are Ru–O–Ru at 3.78 Å (150°), all opposed.", "This is the lowest state found from 15 collinear starts. The list's distances and energies, per Ru, are from rougher runs with fewer k-points, on the structure relaxed from parallel spins. With the two compared states relaxed and with the full k-points, this state lies 162 meV per Ru below parallel spins. The list leaves out further states, from −112 up. In the list, the state at 0 is a metal.", "The ground state's band edges weren't searched for again with spin–orbit coupling, so its gap with that may be too wide.", "Without a U, the gap in r²SCAN of a compound with moments on an open d shell can be several times too narrow."]}}